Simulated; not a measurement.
{"formula": "La2CuMnSe5", "space_group": "Cmc2_1", "property": "Bader charges", "method": {"name": "r²SCAN, with Bader's analysis of the density", "program": "our DFT code", "known_error": "In our tests on over 100 crystals, our DFT code's and VASP's mean charges of an element differed by 0.01 e in the median, and by about 0.3 e at most, in perchlorates, where our DFT code's match a calculation with all the electrons."}, "notes": ["Sites are numbered by element in the order of the structure's list, and are given only where an element's atoms differ by 0.05 e or more.", "A Bader charge is not an oxidation state: in a salt it's usually smaller, and in an alloy it also counts how the atoms share the space.", "Our own script averages the atoms' charges, and gives any maximum of the density on a bond between two like atoms of a non-metal or metalloid to those atoms.", "Electrons between the atoms, as in an electride, count as an atom's unless the density has a maximum there.", "The remaining notes are on the crystal's structure and ground state.", "Without a U, r²SCAN can turn an insulating sulfide or selenide with moments into a metal, as r²SCAN did GaV₄S₈ in our tests, though most such metals had no gap in HSE06 either.", "r²SCAN can give a metal moments that are too large, or that the real one lacks, and can choose the wrong order."], "values": {"mean_charges_e": {"La": 1.84, "Cu": 0.44, "Mn": 1.18, "Se": -1.06}, "charges_of_unlike_sites_e": {"Se1": -0.86, "Se2": -1.1, "Se3": -1.07, "Se4": -1.2, "Se5": -1.08}, "mean_basin_volumes_Å3": {"La": 21.4, "Cu": 13.7, "Mn": 12.2, "Se": 28.9}}, "structure": {"cell": {"a": 4.086, "b": 17.574, "c": 11.88}, "sites": [["La", "4a", 0, 0.1151, 0], ["La", "4a", 0, 0.1266, 0.3854], ["Cu", "4a", 0, 0.4326, 0.2441], ["Mn", "4a", 0, 0.1977, 0.6791], ["Se", "4a", 0, 0.0521, 0.643], ["Se", "4a", 0, 0.2886, 0.0289], ["Se", "4a", 0, 0.3053, 0.3362], ["Se", "4a", 0, 0.3503, 0.6895], ["Se", "4a", 0, 0.5005, 0.4187]], "relaxed_in": "r²SCAN", "starting_structure": "a calculated one from the Alexandria database"}, "ground_state": {"method": "r²SCAN", "program": "our DFT code", "energy_above_hull_meV_per_atom": 41, "magnetic_order": "ferromagnetic"}, "run_times": {"this_property": ["Our DFT code, r²SCAN single point with Bader charges (18 atoms, 320 k-points, spin-polarised): 4.1 min on 16 vCPUs (AMD EPYC)."]}}